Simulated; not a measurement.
{"title": "Electromigration: the electrons' wind on dissolved Rh as it jumps into a vacancy of Mo", "method": "Plane-wave PAW DFT, at 570 eV with a Fermi–Dirac smearing of 0.1 eV and no spin–orbit coupling, in a cell of 64 sites at the cold lattice. r²SCAN relaxed this named jump's ends, from shaken starts, and its path, by a nudged elastic band of five images, and searched its start and top for lower electronic states. Other routes through the crystal weren't searched here. On a spline through that band, and with no further relaxation, 9 images (half of them by symmetry) gave self-consistent Hamiltonians on 5×5×5 k-points, which the program projected on s, p and d orbitals on 2×2×2. The highest energy is that of a parabola through the top three. The wind is from our own script, and not from that program. It sets each Hamiltonian into the infinite crystal, solves for the scattered waves at the Fermi level (broadened by 0.06 eV) to all orders, fills them as a current would with one relaxation time for all, and sums their work on the atom and its yielding neighbours. Between images it interpolates the Hamiltonians by a cubic, and takes more points of that wherever the force peaks. PBEsol, RPBE and LAK take the same path, scaled to each one's own volume of the crystal, and start from the same spin state. This is a jump in the bulk, whereas atoms in a thin line mostly move along its boundaries and faces. LAK's energies aren't given.", "our tests": "From cells of 64 sites to ones of 108 or 125, r²SCAN's K changed by 1 to 11% for the own atoms of Al, Cu and Mo, by 9 µΩ·cm (over half of a value near zero) for Rh's, and by 40% for Ni in NiAl. From about 100 sites to twice as many, it changed by 7% for that jump and by 4% for one of Al in CuAl2. Twice as many images changed it by 2% or less for Mn in Cu and Nb in Al3Nb, by 3 and 12 µΩ·cm (17% and nearly all, of values near zero) for Ir in IrAl and Rh in RhSi, and by 6 to 48% for Co in Cu, Rh, Ir, W and Co2Si, whose electronic state seems to switch on the way. A band of 11 images changed it by at most 5% in five crooked jumps, and twice the broadening raised Mo's by 11%. On unrelaxed jumps in PBEsol, a rough second route through the program's own linear response gave the force at the top within about 15% in Cu and Al and 35% in Mo. The single relaxation time is untested, and matters most where electrons and holes nearly cancel.", "lab check": "This method missed its lab check. Against 14 firmly measured effective charges times resistivities, nearly all in noble or simple metals, the main method had the wrong sign in 1 (sodium, whose cold cell distorted), and erred by a factor of 1.7 on average, with a wrong sign counted as tenfold. Against 14 less certain ones it had the wrong sign in 4, and the factor was 3.3. In transition metals its sign was wrong in 3 of 4. Most measurements include the direct force, and laboratories differ severalfold. We found none for Ru, Mo, Rh, Ir, W or a compound.", "host": {"formula": "Mo", "structure": "bcc", "space group": "Im-3m (229)", "a, b and c in r²SCAN, Å": [3.151, 3.151, 3.151]}, "jump": {"sites": "from the Mo site to another", "length, Å": 2.73, "in units of a, b and c": [0.5, 0.5, 0.5]}, "result": {"about": "K is the current's work over the whole jump, divided by the jump's length, the charge e and the current density. It's negative where the atom is pushed along the electrons' flow, towards the anode, and K over the metal's resistivity is the wind's part of this jump's effective charge Z*. The field's direct force isn't in it. An element's measured Z* combines all the jumps that carry it through the crystal, and a solute's also has the flow of vacancies around it.", "the wind's coefficient K, in µΩ·cm, for a current along the jump": {"r²SCAN": -221, "PBEsol": -202, "RPBE": -213, "LAK": -247}, "K with the Fermi level 0.05 eV lower and higher, in r²SCAN": [-224, -211], "direction": "As calculated, with the current along the jump, the wind pushes it along the electrons' flow in each method, and their range is 20% of their mean. K's real sign may be the opposite, since this method often had the wrong sign against the few, uncertain measurements in transition metals.", "the size of its mean force at 10 MA/cm², in r²SCAN, eV/µm": 0.22, "the highest energy over the start, with no current, eV": {"r²SCAN": 0.97, "PBEsol": 0.87, "RPBE": 0.79}, "rates": {"about": "The common logarithm of (kT/h) exp(−E/kT), per second, for this jump once the vacancy is there, with the highest energy as E. The prefactor is assumed, so it may be a power of ten or two off. In our tests, larger cells changed such barriers by up to 7%, or by up to about 2.5 powers of ten at 105 °C.", "105 °C": {"r²SCAN": -0.0, "PBEsol": 1.3, "RPBE": 2.4}, "400 °C": {"r²SCAN": 5.9, "PBEsol": 6.6, "RPBE": 7.2}}}, "along the path, in r²SCAN": {"the atom's progress along the jump at each image, Å": [0.02, 0.36, 0.69, 1.02, 1.36, 1.7, 2.04, 2.37, 2.71], "energy at each image, eV": [0.0, 0.18, 0.5, 0.82, 0.97, 0.82, 0.5, 0.18, 0.0], "K in each stretch between images, µΩ·cm": [-329, -346, -128, -93, -94, -129, -345, -329], "its nearest atoms in r²SCAN, Å": {"at the start": ["3 Mo at 2.74", "3 Mo at 2.75", "1 Mo at 2.76", "3 Mo at 3.08", "3 Mo at 3.13"], "at the top": ["6 Mo at 2.66"]}, "the whole defect's resistivity, µΩ·cm per at.%": {"by our script, with Ziman's formula, along the jump": {"at the start": 8.06, "at the middle image": 12.4}, "at the start, as a mean over directions": {"by that formula": 8.29, "by the program's own solver, in r²SCAN": 7.66}}}, "series": ["The electrons' wind on dissolved Rh in conductors for wiring", "The electrons' wind on atoms that jump 2.73 Å into a vacancy of Mo"], "structures, in r²SCAN": {"crystal": {"primitive vectors, Å": [[-1.5755, 1.5755, 1.5755], [1.5755, -1.5755, 1.5755], [1.5755, 1.5755, -1.5755]], "atoms, Å": ["Mo 0 0 0"], "supercell, in primitive vectors": [[4, 0, 0], [0, 4, 0], [0, 0, 4]]}, "the jump's two sites, Å": [[0.0, 0.0, 0.0], [1.5755, 1.5755, 1.5755]], "the atom and its nearest at the start, from its first site": ["Rh 0.012 0.011 0.012", "Mo 1.597 1.595 -1.562", "Mo 1.596 -1.564 1.596", "Mo -1.562 1.597 1.596", "Mo -1.579 -1.578 1.601", "Mo 1.602 -1.578 -1.578", "Mo -1.578 1.603 -1.579", "Mo -1.584 -1.584 -1.583", "Mo 3.088 0.018 0.018", "Mo 0.019 0.018 3.089", "Mo 0.018 3.09 0.018", "Mo -3.12 -0.003 -0.005", "Mo -0.004 -3.12 -0.004", "Mo -0.004 -0.003 -3.12", "Mo -0.006 3.134 3.134", "Mo 3.135 3.136 -0.006", "Mo 3.136 -0.007 3.136"], "the atom and its nearest at the top, from its first site": ["Rh 0.788 0.788 0.788", "Mo 1.59 1.592 -1.619", "Mo 1.593 -1.618 1.594", "Mo 3.194 -0.015 -0.016", "Mo -1.618 1.59 1.592", "Mo -0.015 -0.016 3.194", "Mo -0.017 3.193 -0.018", "Mo 0.034 3.09 3.089", "Mo 1.541 -1.515 -1.513", "Mo 3.092 0.033 3.09", "Mo -1.516 1.542 -1.515", "Mo -1.517 -1.518 1.542", "Mo 3.092 3.094 0.034", "Mo 1.579 1.578 4.701", "Mo -0.002 -3.127 -0.002", "Mo -0.003 -0.002 -3.126", "Mo 1.577 4.702 1.578", "Mo -3.127 -0.003 -0.004", "Mo 4.703 1.578 1.58", "Mo 3.164 3.163 3.165", "Mo -1.588 -1.587 -1.59"]}, "run_times": ["r²SCAN relaxation of the perfect crystal (1 atoms): 5 s on 8 vCPUs (AMD EPYC).", "r²SCAN relaxations and nudged elastic band in the DFT code (63 atoms): 4,463 s on 16 vCPUs (AMD EPYC).", "r²SCAN single points along a jump, with their models in local orbitals, in the DFT code (63 atoms): 1,140 s on 16 vCPUs (Intel Xeon).", "PBEsol stresses of the perfect crystal, for its volume, in the DFT code (1 atoms): 10 s on 8 vCPUs (AMD EPYC).", "PBEsol single points along a jump, with their models in local orbitals, in the DFT code (63 atoms): 1,686 s on 16 vCPUs (Intel Xeon).", "RPBE stresses of the perfect crystal, for its volume, in the DFT code (1 atoms): 6 s on 8 vCPUs (AMD EPYC).", "RPBE single points along a jump, with their models in local orbitals, in the DFT code (63 atoms): 1,153 s on 16 vCPUs (Intel Xeon).", "LAK stresses of the perfect crystal, for its volume, in the DFT code (1 atoms): 7 s on 8 vCPUs (AMD EPYC).", "LAK single points along a jump, with their models in local orbitals, in the DFT code (63 atoms): 1,890 s on 16 vCPUs (Intel Xeon).", "r²SCAN residual resistivity in the DFT code (63 atoms): 124 s on 16 vCPUs (AMD EPYC)."]}